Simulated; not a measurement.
{"formula": "CaZn2Ga2", "space_group": "I4/mmm", "property": "optical response and colour of a metal", "method": {"name": "r²SCAN", "program": "dft", "known_error": "In our tests on 21 metals, its reflectance near 633 nm missed the measured one by 4 percentage points in the median, but by 19 to 28 in copper, TiN and AuAl₂, and in an earlier test by 38 in VN."}, "notes": ["The spectrum is that of independent particles, without local fields or spin–orbit coupling. The free electrons' damping isn't calculated, but taken as 0.1 eV. The transitions between bands are smeared by 0.1 eV, and their lifetimes, which would smooth peaks and dips, are left out.", "A reflectance is a flat surface's at normal incidence, and the colour is that of its mirror reflection in daylight. They and ε are means over polarisations. The film is free-standing and has that mean ε, and the sunlight is AM1.5G. The sphere is far smaller than the wavelength, and a value for a range is a mean over photon energy. The dip is the lowest clear local minimum from 390 to 750 nm, and its place is only rough.", "The lowest plasmon is taken as the first energy at which ε₁ rises through zero with an ε₂ under 2, or under 5 if that zero is sharp. The strongest peak of energy loss can lie far higher. Over 8 eV ε₁ often grazes zero, so the plasmon can be many eV wide, and another zero could have counted. Its energy hasn't been tested against measurement."], "values": {"unscreened_plasma_energy_of_free_electrons_eV": 7.03, "least_unscreened_plasma_energy_over_polarisations_eV": 6.37, "polarisation_of_plasmon_and_onset": "across c", "lowest_plasmon_eV": 13.1, "interband_onset_eV": null, "reflectance_percent": {"450 nm": 52, "550 nm": 61, "633 nm": 62, "650 nm": 62}, "permittivity_at_633_nm": {"ε1": -13, "ε2": 17}, "dip_in_reflectance": {"wavelength_nm": 460, "reflectance_percent": 52}, "interband_ε2": {"0.5 eV": 21, "0.75 eV": 23, "1 eV": 16, "1.25 eV": 14, "1.5 eV": 20, "2 eV": 15, "3 eV": 17, "5 eV": 5.0}, "plasmonic_quality_−ε1/ε2_at_633_nm": 0.77, "colour_CIELAB": {"L*": 82, "a*": -1, "b*": 7, "C*": 7}, "sunlight_absorbed_by_an_opaque_piece_percent": 33, "daylight_through_a_10_nm_film_percent": 28, "width_of_hyperbolic_range_eV": 0.0, "absorption_of_a_small_sphere_in_water_um2_per_um3": {"400 to 700 nm": 15, "700 to 1350 nm": 6.2}, "mean_interband_ε2_from_800_to_2500_nm": 18}, "structure": {"cell": {"a": 4.136, "c": 10.987}, "sites": [["Ca", "2a", 0, 0, 0], ["Zn", "4e", 0, 0, 0.3892], ["Ga", "4d", 0, 0.5, 0.25]], "relaxed_in": "r²SCAN", "starting_structure": "a calculated one from the Open Quantum Materials Database"}, "ground_state": {"method": "r²SCAN", "program": "dft", "energy_above_hull_meV_per_atom": 38, "magnetic_order": "none"}, "notes_on_the_results": {"notes": ["The free electrons' plasma energy is 7.03 eV (7.3 across c and 6.4 along c). The plasmon is given for light polarised across c, where the crystal conducts best. That polarisation's ε₁ first rises through zero at 1.49 eV, but with an ε₂ of 27 that is too damped to count as a plasmon. The lowest zero that is sharp, or has little loss, is the plasmon at 13.10 eV.", "Up to 8 eV, the mean ε₂ of the transitions between bands has local peaks of 32 at 1.7 eV and 17 at 3.0 eV. For light polarised across c, the ε₂ of the transitions between bands is already over 1 at 0.3 eV, the lowest energy that is looked at, so no onset is given. A clear window, in which it stays under 1 just above the plasmon, is looked for only where the plasmon lies under 5 eV.", "At 633 nm, by axis, ε is −22 + 22i across c and 4.1 + 8.0i along c. Depending on the polarisation, it reflects 77% across c and 32% along c, a contrast of 44 points by the unrounded values.", "Between 0.5 and 5 eV, a small sphere of it in water absorbs with its most prominent peak at 1.73 eV, where its cross-section for each volume is 13 μm² per μm³ and ε is −3.0 + 6.1i for the polarisation that absorbs most. By 5 eV that cross-section has risen further, to 92. The sphere's plasmon needs ε₁ near −3.5 and a small ε₂.", "From 1.82 eV to 3.15 eV, ε₁ is negative for one polarisation and positive for another, and that is the widest of several such stretches. But to count as hyperbolic it has to be larger in size than ε₂ in both, and no such range is 0.05 eV wide. Within that stretch it comes nearest at 2.04 eV, where ε is −19 + 18i across c and 5.6 + 9.6i along c.", "The remaining notes are on the crystal's structure and ground state.", "The crystal lies 38 meV per atom above another structure of this formula, one from Alexandria in space group I4/mmm too but with its atoms arranged differently."]}, "run_times": {"this_property": ["r²SCAN single point with independent-particle optics (5 atoms, 800 k-points, 33 empty bands, k·p interpolation between the k-points): 4.5 min on 4 vCPUs (AMD EPYC)."]}}